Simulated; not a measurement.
{"material": "ScSb on Si(001)", "family": "metallic compounds on silicon and germanium", "design": {"semiconductor": "Si", "face": "(001)", "contact": "ScSb"}, "name": "ScSb on Si(001)", "semiconductor": "Si", "semiconductor_face": "(001)", "contact": "ScSb", "contact_structure": "relaxed from COD 1527139", "contact_space_group": "Fm-3m", "spin": "none, so any magnetic order is left out", "terminating_element": null, "segregated_element": null, "method": "Periodic cells of alternating semiconductor and contact, each with two interfaces and its own orientation of the contact, which takes the strain. The learned potential PET-MAD chose each cell's endings and arrangement. Our DFT code then relaxed all but the semiconductor's middle in r²SCAN (PAW, 480 eV). A barrier joins r²SCAN's Fermi level to the bulk's HSE06 band edges through the electrostatic potential in that middle, with spin–orbit coupling in the valence edge. It and the interface energy are means of the cell's two interfaces. The interface energy is against the bulk semiconductor and the strained contact, whose strain energy is the learned potential's, at the chemical potentials given, which are in the middle of any range that is left free, and against the pure element for any added atoms. That with no reservoir has each cell at the potentials that favour it least, of those that the two crystals allow. A relaxation has settled once its forces are under 0.12 eV/Å and the next step promises under 0.03 eV, or once they are under 0.35 eV/Å and two steps have gained under 0.03 eV.", "check_against_measurements": {"summary": "This method failed its comparison with measurements on such contacts. Against published barriers of 12 compound contacts on Si and Ge, half of them sputtered nitrides and most with one reading, it was 0.30 eV off (root mean square). The difference between two contacts was 0.36 eV off, which is worse than the 0.26 eV of predicting none, and had the right sign in only 7 of 18 pairs that differ by 0.2 eV or more. Three of the nitrides, including the worst miss, had an amorphous layer at the interface, which the calculation lacks, but it fails without them too. SiGe and interface energies are unchecked. So these values are this method's, and aren't known to be a real contact's.", "properties": {}}, "notes": ["every interface is clean and at 0 K; the search lets the outer 3 to 4 Å of each crystal mix, which for a reactive metal can take up most or all of the contact, as that may be only 11 Å thick", "the search is short and can miss the lowest arrangement, and the barriers have no image lowering or band bending", "the k-mesh is shifted to leave out the zone's centre, so states at a band's very edge aren't sampled; a negative barrier means that the Fermi level lies in the band, and its size is rough", "VASP supplied the band edges' small steps from the k-mesh to the true extrema, and the spin–orbit shift"], "caution": "Some of these results are doubtful; see the notes after them.", "electron_barrier_eV": 0.07, "hole_barrier_eV": 1.04, "hse06_band_gap_eV": 1.12, "interface_energy_J_per_m2": 0.95, "interface_energy_with_no_reservoir_J_per_m2": 1.69, "values_are": "means over the cells", "cells_without_a_result": 0, "barrier_standard_error_eV": 0.1, "barrier_standard_error_is": "from the 0.14 eV by which such a contact's cells usually scatter", "chemical_potentials_against_the_elements_eV": {"Si": 0.0, "Sc": -1.14, "Sb": -1.14}, "cells": [{"contact_face": "(311)", "contact_strains_percent": [6.8, -3.4], "area_angstrom2": 88.8, "formula": "Sb21Sc27Si106", "electron_barrier_eV": 0.13, "hole_barrier_eV": 0.99, "interface_energy_J_per_m2": 0.85, "rough_electron_barriers_at_the_semiconductors_upper_and_lower_faces_from_the_field_in_its_middle_eV": [0.05, 0.21], "k_mesh": [4, 2, 1], "largest_force_eV_per_angstrom": 0.072, "relaxation_settled": true, "thickest_mixed_layer_angstrom": 1.2, "contact_atoms": 48, "contact_atoms_over_3.6_angstrom_from_the_semiconductors": 27, "structure_from_the_learned_potential": {"lattice_angstrom": [[-7.693, 0.0, 0.0], [-3.846, -11.539, 0.0], [-1.705, 2.283, 37.6]], "species": ["Sb", "Sb", "Sb", "Sc", "Sc", "Sc", "Sb", "Sb", "Sb", "Sc", "Sc", "Sc", "Si", "Si", "Si", "Si", "Si", "Sc", "Si", "Si", "Si", "Si", "Si", "Si", "Si", "Si", "Si", "Si", "Si", "Si", "Si", "Si", "Si", "Si", "Si", "Si", "Si", "Si", "Si", "Si", "Si", "Si", "Si", "Si", "Si", "Si", "Si", "Si", "Si", "Si", "Si", "Si", "Si", "Si", "Si", "Si", "Si", "Si", "Si", "Si", "Si", "Si", "Si", "Si", "Si", "Si", "Si", "Si", "Si", "Si", "Si", "Si", "Si", "Si", "Si", "Si", "Si", "Si", "Si", "Si", "Si", "Si", "Si", "Si", "Si", "Si", "Si", "Si", "Si", "Si", "Si", "Si", "Si", "Si", "Si", "Si", "Si", "Si", "Si", "Si", "Si", "Si", "Si", "Si", "Si", "Si", "Si", "Si", "Si", "Si", "Si", "Si", "Si", "Si", "Sc", "Sc", "Si", "Si", "Si", "Si", "Si", "Sc", "Sc", "Sc", "Sb", "Sb", "Sb", "Sc", "Sc", "Sc", "Sb", "Sb", "Sb", "Sc", "Sc", "Sc", "Sb", "Sb", "Sb", "Sc", "Sc", "Sc", "Sb", "Sb", "Sb", "Sc", "Sc", "Sc", "Sb", "Sb", "Sb", "Sc", "Sc", "Sc"], "cartesian_positions_angstrom": [[-5.581, -5.724, -15.336], [-6.85, -1.957, -15.287], [-4.392, -9.621, -15.159], [-3.112, -7.18, -14.392], [-4.193, -3.396, -14.327], [-9.585, -11.054, -14.28], [-8.252, -8.494, -13.64], [-3.16, -0.788, -13.465], [-1.794, -4.807, -13.343], [-8.353, -2.166, -12.914], [-6.827, -6.002, -12.803], [-5.914, -9.76, -12.543], [-4.258, -7.598, -11.803], [-10.881, -11.473, -11.642], [-4.504, -3.868, -11.584], [-4.538, -0.055, -11.334], [-6.869, -3.745, -11.286], [-9.336, -7.507, -11.134], [-3.824, -9.526, -10.359], [-3.999, -5.78, -10.276], [-7.678, -9.587, -10.27], [-3.993, -2.027, -10.186], [-7.562, -1.79, -10.168], [-7.566, -5.695, -10.156], [-1.936, -1.902, -8.972], [-1.947, -5.709, -8.942], [-5.743, -9.665, -8.9], [-9.599, -9.566, -8.879], [-5.753, -5.822, -8.719], [-5.756, -1.926, -8.679], [-1.936, -3.803, -7.547], [-9.599, -7.634, -7.526], [-1.918, -0.028, -7.525], [-5.751, -7.768, -7.469], [-9.628, -11.483, -7.449], [-5.78, -3.879, -7.398], [-7.685, -7.7, -6.132], [-7.728, -3.854, -6.117], [-3.826, -7.701, -6.129], [-3.829, -3.84, -6.113], [-3.832, 0.016, -6.131], [-0.02, 0.006, -6.12], [-7.693, -5.77, -4.76], [-7.693, -1.923, -4.76], [-3.846, -5.77, -4.76], [-3.846, -1.923, -4.76], [-7.693, -9.616, -4.76], [-3.846, -9.616, -4.76], [-5.77, -9.616, -3.4], [-5.77, -5.77, -3.4], [-9.616, -9.616, -3.4], [-1.923, -5.77, -3.4], [-1.923, -1.923, -3.4], [-5.77, -1.923, -3.4], [-5.77, -7.693, -2.04], [-5.77, -3.846, -2.04], [-9.616, -7.693, -2.04], [-1.923, -3.846, -2.04], [-1.923, 0.0, -2.04], [-5.77, 0.0, -2.04], [0.0, 0.0, -0.68], [-3.846, -7.693, -0.68], [-3.846, 0.0, -0.68], [-7.693, -7.693, -0.68], [-7.693, -3.846, -0.68], [-3.846, -3.846, -0.68], [-3.846, -9.616, 0.68], [-3.846, -5.77, 0.68], [-7.693, -9.616, 0.68], [-7.693, -5.77, 0.68], [-7.693, -1.923, 0.68], [-3.846, -1.923, 0.68], [-5.77, -1.923, 2.04], [-9.616, -9.616, 2.04], [-1.923, -1.923, 2.04], [-5.77, -9.616, 2.04], [-5.77, -5.77, 2.04], [-1.923, -5.77, 2.04], [-5.77, 0.0, 3.4], [-9.616, -7.693, 3.4], [-1.923, 0.0, 3.4], [-5.77, -7.693, 3.4], [-5.77, -3.846, 3.4], [-1.923, -3.846, 3.4], [-3.846, -3.846, 4.76], [-3.846, 0.0, 4.76], [-7.693, -3.846, 4.76], [0.0, 0.0, 4.76], [-3.846, -7.693, 4.76], [-7.693, -7.693, 4.76], [-3.857, -1.928, 6.119], [-7.7, -9.606, 6.118], [-7.672, -1.913, 6.121], [-3.868, -9.607, 6.127], [-3.843, -5.788, 6.129], [-7.682, -5.779, 6.116], [-1.917, -1.901, 7.412], [-9.596, -5.831, 7.462], [-5.794, -9.548, 7.48], [-5.77, -5.801, 7.496], [-9.628, -9.613, 7.483], [-5.762, -1.952, 7.544], [-1.885, -3.851, 8.684], [-5.822, -11.502, 8.723], [-9.615, -11.51, 8.884], [-5.729, -3.925, 8.91], [-9.631, -7.737, 8.909], [-5.806, -7.666, 8.933], [-0.16, -0.008, 10.167], [-3.651, -3.796, 10.182], [-7.783, -4.037, 10.211], [-3.862, -7.763, 10.284], [-7.545, -11.47, 10.331], [-7.726, -7.79, 10.403], [-5.796, -1.932, 10.762], [-9.914, -9.818, 11.24], [-0.833, -2.027, 11.264], [-3.17, -5.758, 11.373], [-3.146, -1.897, 11.624], [-8.382, -5.856, 11.702], [-7.294, -9.693, 11.885], [-5.632, -7.53, 12.566], [-4.832, -11.28, 12.833], [-7.217, -3.63, 13.039], [-4.637, -4.923, 13.438], [-5.993, -0.913, 13.492], [-3.335, -8.822, 13.7], [-3.569, -2.372, 14.377], [-2.081, -6.24, 14.332], [-8.43, -10.081, 14.481], [-7.209, -7.638, 15.192], [-2.174, -0.043, 15.39], [-8.663, -3.808, 15.397], [-5.942, -5.295, 16.227], [-7.264, -1.386, 16.216], [-4.746, -9.085, 16.247], [-9.84, -10.473, 17.06], [-3.404, -6.635, 17.032], [-4.739, -2.79, 17.025], [-8.572, -8.029, 17.93], [-2.211, -4.179, 18.002], [-3.481, -0.344, 17.998], [-0.903, -1.732, 18.848], [-6.028, -9.429, 18.845], [-7.288, -5.58, 18.79], [-11.13, -10.826, 19.685], [-4.739, -6.986, 19.717], [-6.001, -3.124, 19.657], [-3.489, -4.545, 20.595], [-4.747, -0.671, 20.625], [-9.91, -8.376, 20.623], [-2.245, -2.102, 21.494], [-7.341, -9.712, 21.412], [-8.566, -5.917, 21.39]]}, "structure_relaxed_in_r2scan": {"lattice_angstrom": [[-7.693, 0.0, 0.0], [-3.846, -11.539, 0.0], [-1.722, 2.354, 37.571]], "species": ["Sb", "Sb", "Sb", "Sc", "Sc", "Sc", "Sb", "Sb", "Sb", "Sc", "Sc", "Sc", "Si", "Si", "Si", "Si", "Si", "Sc", "Si", "Si", "Si", "Si", "Si", "Si", "Si", "Si", "Si", "Si", "Si", "Si", "Si", "Si", "Si", "Si", "Si", "Si", "Si", "Si", "Si", "Si", "Si", "Si", "Si", "Si", "Si", "Si", "Si", "Si", "Si", "Si", "Si", "Si", "Si", "Si", "Si", "Si", "Si", "Si", "Si", "Si", "Si", "Si", "Si", "Si", "Si", "Si", "Si", "Si", "Si", "Si", "Si", "Si", "Si", "Si", "Si", "Si", "Si", "Si", "Si", "Si", "Si", "Si", "Si", "Si", "Si", "Si", "Si", "Si", "Si", "Si", "Si", "Si", "Si", "Si", "Si", "Si", "Si", "Si", "Si", "Si", "Si", "Si", "Si", "Si", "Si", "Si", "Si", "Si", "Si", "Si", "Si", "Si", "Si", "Si", "Sc", "Sc", "Si", "Si", "Si", "Si", "Si", "Sc", "Sc", "Sc", "Sb", "Sb", "Sb", "Sc", "Sc", "Sc", "Sb", "Sb", "Sb", "Sc", "Sc", "Sc", "Sb", "Sb", "Sb", "Sc", "Sc", "Sc", "Sb", "Sb", "Sb", "Sc", "Sc", "Sc", "Sb", "Sb", "Sb", "Sc", "Sc", "Sc"], "cartesian_positions_angstrom": [[-5.579, -5.774, -15.334], [-6.854, -1.975, -15.272], [-4.394, -9.641, -15.194], [-3.114, -7.204, -14.431], [-4.229, -3.425, -14.332], [-9.57, -11.053, -14.326], [-8.248, -8.503, -13.63], [-3.155, -0.826, -13.445], [-1.802, -4.847, -13.392], [-8.336, -2.246, -12.911], [-6.873, -6.001, -12.832], [-5.863, -9.795, -12.638], [-4.257, -7.597, -11.815], [-10.883, -11.485, -11.656], [-4.489, -3.83, -11.571], [-4.545, -0.03, -11.323], [-6.85, -3.761, -11.268], [-9.34, -7.494, -11.174], [-3.826, -9.531, -10.361], [-3.991, -5.764, -10.289], [-7.678, -9.566, -10.265], [-3.994, -1.997, -10.165], [-7.552, -1.791, -10.156], [-7.574, -5.71, -10.165], [-1.94, -1.889, -8.964], [-1.947, -5.704, -8.93], [-5.742, -9.662, -8.901], [-9.594, -9.574, -8.875], [-5.748, -5.82, -8.736], [-5.763, -1.922, -8.668], [-1.939, -3.796, -7.548], [-9.599, -7.637, -7.524], [-1.919, -0.019, -7.521], [-5.744, -7.761, -7.47], [-9.635, -11.483, -7.442], [-5.784, -3.885, -7.402], [-7.684, -7.699, -6.132], [-7.73, -3.854, -6.118], [-3.822, -7.701, -6.127], [-3.833, -3.84, -6.116], [-3.834, 0.018, -6.129], [-0.024, 0.006, -6.113], [-7.693, -5.77, -4.76], [-7.693, -1.923, -4.76], [-3.846, -5.77, -4.76], [-3.846, -1.923, -4.76], [-7.693, -9.616, -4.76], [-3.846, -9.616, -4.76], [-5.77, -9.616, -3.4], [-5.77, -5.77, -3.4], [-9.616, -9.616, -3.4], [-1.923, -5.77, -3.4], [-1.923, -1.923, -3.4], [-5.77, -1.923, -3.4], [-5.77, -7.693, -2.04], [-5.77, -3.846, -2.04], [-9.616, -7.693, -2.04], [-1.923, -3.846, -2.04], [-1.923, 0.0, -2.04], [-5.77, 0.0, -2.04], [0.0, 0.0, -0.68], [-3.846, -7.693, -0.68], [-3.846, 0.0, -0.68], [-7.693, -7.693, -0.68], [-7.693, -3.846, -0.68], [-3.846, -3.846, -0.68], [-3.846, -9.616, 0.68], [-3.846, -5.77, 0.68], [-7.693, -9.616, 0.68], [-7.693, -5.77, 0.68], [-7.693, -1.923, 0.68], [-3.846, -1.923, 0.68], [-5.77, -1.923, 2.04], [-9.616, -9.616, 2.04], [-1.923, -1.923, 2.04], [-5.77, -9.616, 2.04], [-5.77, -5.77, 2.04], [-1.923, -5.77, 2.04], [-5.77, 0.0, 3.4], [-9.616, -7.693, 3.4], [-1.923, 0.0, 3.4], [-5.77, -7.693, 3.4], [-5.77, -3.846, 3.4], [-1.923, -3.846, 3.4], [-3.846, -3.846, 4.76], [-3.846, 0.0, 4.76], [-7.693, -3.846, 4.76], [0.0, 0.0, 4.76], [-3.846, -7.693, 4.76], [-7.693, -7.693, 4.76], [-3.838, -1.927, 6.118], [-7.708, -9.609, 6.122], [-7.663, -1.918, 6.122], [-3.876, -9.608, 6.129], [-3.829, -5.789, 6.134], [-7.683, -5.776, 6.111], [-1.904, -1.907, 7.432], [-9.582, -5.814, 7.482], [-5.803, -9.557, 7.491], [-5.768, -5.818, 7.481], [-9.64, -9.599, 7.488], [-5.744, -1.956, 7.511], [-1.836, -3.845, 8.737], [-5.831, -11.511, 8.752], [-9.618, -11.518, 8.849], [-5.705, -3.937, 8.855], [-9.639, -7.721, 8.918], [-5.806, -7.667, 8.935], [-0.153, -0.027, 10.181], [-3.648, -3.817, 10.182], [-7.722, -4.02, 10.272], [-3.872, -7.777, 10.287], [-7.58, -11.482, 10.337], [-7.721, -7.779, 10.413], [-5.787, -1.958, 10.721], [-9.91, -9.817, 11.25], [-0.878, -2.049, 11.304], [-3.186, -5.785, 11.398], [-3.16, -1.871, 11.643], [-8.406, -5.846, 11.717], [-7.288, -9.71, 11.897], [-5.728, -7.488, 12.706], [-4.804, -11.293, 12.846], [-7.235, -3.607, 13.033], [-4.634, -4.908, 13.491], [-5.971, -0.952, 13.481], [-3.355, -8.832, 13.685], [-3.482, -2.381, 14.403], [-2.082, -6.27, 14.357], [-8.465, -10.102, 14.509], [-7.216, -7.658, 15.254], [-2.174, -0.005, 15.39], [-8.641, -3.835, 15.405], [-5.95, -5.261, 16.237], [-7.29, -1.387, 16.213], [-4.719, -9.094, 16.256], [-9.84, -10.483, 17.07], [-3.414, -6.631, 17.037], [-4.73, -2.765, 17.019], [-8.584, -8.019, 17.939], [-2.21, -4.181, 17.989], [-3.458, -0.343, 17.991], [-0.897, -1.725, 18.832], [-6.03, -9.415, 18.848], [-7.299, -5.562, 18.783], [-11.145, -10.803, 19.676], [-4.756, -6.958, 19.686], [-6.005, -3.096, 19.637], [-3.501, -4.51, 20.567], [-4.75, -0.653, 20.615], [-9.92, -8.35, 20.594], [-2.233, -2.07, 21.446], [-7.367, -9.696, 21.393], [-8.61, -5.88, 21.369]]}}, {"contact_face": "(100)", "contact_strains_percent": [3.4, 3.4], "area_angstrom2": 74.0, "formula": "Sb16Sc23Si85", "electron_barrier_eV": 0.02, "hole_barrier_eV": 1.1, "interface_energy_J_per_m2": 1.05, "rough_electron_barriers_at_the_semiconductors_upper_and_lower_faces_from_the_field_in_its_middle_eV": [-0.13, 0.17], "depth_of_the_deepest_atom_whose_bonding_differs_from_the_bulks_angstrom": 4.0, "k_mesh": [4, 4, 1], "largest_force_eV_per_angstrom": 0.075, "relaxation_settled": true, "thickest_mixed_layer_angstrom": 2.7, "contact_atoms": 39, "contact_atoms_over_3.6_angstrom_from_the_semiconductors": 17, "structure_from_the_learned_potential": {"lattice_angstrom": [[3.846, 7.693, 0.0], [-7.693, 3.846, 0.0], [0.846, 1.769, 36.077]], "species": ["Sb", "Sb", "Sb", "Sc", "Sc", "Sb", "Sc", "Sc", "Sc", "Sc", "Sc", "Sb", "Sb", "Sc", "Sb", "Sb", "Si", "Si", "Si", "Si", "Si", "Sc", "Si", "Si", "Si", "Si", "Si", "Si", "Si", "Si", "Si", "Si", "Si", "Si", "Si", "Si", "Si", "Si", "Si", "Si", "Si", "Si", "Si", "Si", "Si", "Si", "Si", "Si", "Si", "Si", "Si", "Si", "Si", "Si", "Si", "Si", "Si", "Si", "Si", "Si", "Si", "Si", "Si", "Si", "Si", "Si", "Si", "Si", "Si", "Si", "Si", "Si", "Si", "Si", "Si", "Si", "Si", "Si", "Si", "Si", "Si", "Si", "Si", "Si", "Si", "Si", "Si", "Si", "Si", "Si", "Si", "Si", "Sc", "Si", "Si", "Si", "Si", "Si", "Si", "Si", "Sc", "Sc", "Sc", "Sc", "Sc", "Si", "Si", "Si", "Sb", "Sb", "Sc", "Sb", "Sc", "Sc", "Sc", "Sb", "Sc", "Sc", "Sc", "Sc", "Sb", "Sb", "Sb", "Sb"], "cartesian_positions_angstrom": [[-2.75, 7.594, -15.525], [1.058, 5.728, -15.474], [-0.866, 1.769, -15.554], [-5.666, 6.637, -15.532], [-1.819, 4.691, -15.506], [-4.723, 3.733, -15.365], [0.101, 8.589, -15.528], [-3.728, 10.416, -15.384], [-2.969, 7.45, -12.648], [1.071, 5.804, -12.617], [-0.86, 1.771, -12.682], [-5.828, 6.804, -12.68], [-1.732, 4.659, -12.636], [-4.566, 4.118, -12.421], [-0.026, 8.58, -12.36], [-3.609, 10.47, -12.307], [-3.891, 2.525, -10.245], [-3.845, 6.296, -10.239], [-0.074, 4.942, -10.214], [-0.028, 2.53, -10.189], [-3.813, 8.91, -10.151], [0.047, 7.536, -9.554], [-1.939, 2.055, -8.879], [-5.79, 5.882, -8.902], [-1.977, 5.709, -8.866], [-1.932, 9.578, -8.893], [1.946, 5.621, -8.872], [-5.775, 3.877, -7.588], [1.97, 7.69, -7.571], [-1.867, 7.661, -7.47], [-1.992, 3.866, -7.395], [-5.774, 7.669, -7.389], [0.06, 7.683, -6.133], [-3.921, 3.85, -6.108], [-3.818, 7.687, -6.107], [-7.662, 3.855, -6.166], [-0.028, 3.85, -6.091], [0.0, 9.616, -4.76], [-3.846, 5.77, -4.76], [-3.846, 9.616, -4.76], [0.0, 1.923, -4.76], [0.0, 5.77, -4.76], [1.923, 5.77, -3.4], [-1.923, 1.923, -3.4], [-1.923, 5.77, -3.4], [-1.923, 9.616, -3.4], [-5.77, 5.77, -3.4], [1.923, 7.693, -2.04], [-1.923, 3.846, -2.04], [-1.923, 7.693, -2.04], [-5.77, 3.846, -2.04], [-5.77, 7.693, -2.04], [-3.846, 7.693, -0.68], [-7.693, 3.846, -0.68], [0.0, 3.846, -0.68], [0.0, 7.693, -0.68], [-3.846, 3.846, -0.68], [-3.846, 9.616, 0.68], [0.0, 1.923, 0.68], [0.0, 5.77, 0.68], [0.0, 9.616, 0.68], [-3.846, 5.77, 0.68], [-1.923, 5.77, 2.04], [-1.923, 9.616, 2.04], [-5.77, 5.77, 2.04], [1.923, 5.77, 2.04], [-1.923, 1.923, 2.04], [-1.923, 7.693, 3.4], [-5.77, 3.846, 3.4], [-5.77, 7.693, 3.4], [1.923, 7.693, 3.4], [-1.923, 3.846, 3.4], [0.0, 3.846, 4.76], [0.0, 7.693, 4.76], [-3.846, 3.846, 4.76], [-3.846, 7.693, 4.76], [-3.846, 11.539, 4.76], [-0.038, 5.778, 6.11], [0.028, 9.617, 6.119], [-3.88, 5.77, 6.12], [-3.823, 9.611, 6.105], [0.011, 1.916, 6.14], [1.918, 5.782, 7.404], [-1.88, 9.598, 7.458], [-1.983, 5.798, 7.467], [-1.9, 1.901, 7.518], [-5.778, 5.766, 7.542], [-1.926, 3.88, 8.819], [-1.936, 7.704, 8.86], [1.915, 3.912, 8.848], [1.909, 7.639, 8.871], [-5.751, 3.774, 8.874], [0.023, 1.929, 9.742], [-0.024, 4.695, 10.013], [-3.86, 8.369, 10.036], [-3.858, 10.746, 10.06], [-0.026, 7.079, 10.073], [-3.804, 3.659, 10.167], [-3.85, 5.745, 11.299], [-3.764, 1.951, 11.822], [-5.831, 7.516, 11.901], [-2.003, 7.672, 12.026], [1.976, 7.712, 12.05], [-1.788, 3.909, 12.047], [-5.784, 3.744, 12.102], [0.036, 5.88, 12.163], [-3.954, 9.48, 12.179], [0.042, 1.783, 12.464], [-3.833, 5.516, 14.033], [0.101, 3.63, 14.55], [-2.982, 2.471, 14.647], [-1.921, 9.403, 14.65], [-4.682, 8.517, 14.823], [-0.881, 6.448, 14.822], [-6.874, 4.59, 14.952], [1.892, 7.421, 14.931], [-3.863, 5.532, 17.83], [-0.017, 3.567, 17.617], [-1.929, 9.354, 17.647], [1.892, 7.494, 17.764], [-6.703, 4.561, 17.774], [-2.921, 2.715, 17.587], [-4.83, 8.366, 17.658], [-1.025, 6.451, 17.666]]}, "structure_relaxed_in_r2scan": {"lattice_angstrom": [[3.846, 7.693, 0.0], [-7.693, 3.846, 0.0], [0.837, 1.771, 36.07]], "species": ["Sb", "Sb", "Sb", "Sc", "Sc", "Sb", "Sc", "Sc", "Sc", "Sc", "Sc", "Sb", "Sb", "Sc", "Sb", "Sb", "Si", "Si", "Si", "Si", "Si", "Sc", "Si", "Si", "Si", "Si", "Si", "Si", "Si", "Si", "Si", "Si", "Si", "Si", "Si", "Si", "Si", "Si", "Si", "Si", "Si", "Si", "Si", "Si", "Si", "Si", "Si", "Si", "Si", "Si", "Si", "Si", "Si", "Si", "Si", "Si", "Si", "Si", "Si", "Si", "Si", "Si", "Si", "Si", "Si", "Si", "Si", "Si", "Si", "Si", "Si", "Si", "Si", "Si", "Si", "Si", "Si", "Si", "Si", "Si", "Si", "Si", "Si", "Si", "Si", "Si", "Si", "Si", "Si", "Si", "Si", "Si", "Sc", "Si", "Si", "Si", "Si", "Si", "Si", "Si", "Sc", "Sc", "Sc", "Sc", "Sc", "Si", "Si", "Si", "Sb", "Sb", "Sc", "Sb", "Sc", "Sc", "Sc", "Sb", "Sc", "Sc", "Sc", "Sc", "Sb", "Sb", "Sb", "Sb"], "cartesian_positions_angstrom": [[-2.779, 7.588, -15.535], [1.044, 5.723, -15.51], [-0.875, 1.776, -15.575], [-5.681, 6.641, -15.569], [-1.836, 4.701, -15.542], [-4.736, 3.74, -15.414], [0.08, 8.59, -15.513], [-3.75, 10.43, -15.445], [-2.974, 7.419, -12.659], [0.964, 5.725, -12.677], [-0.812, 1.81, -12.716], [-5.81, 6.786, -12.725], [-1.791, 4.625, -12.669], [-4.618, 4.095, -12.474], [-0.021, 8.547, -12.379], [-3.682, 10.456, -12.321], [-3.901, 2.518, -10.268], [-3.828, 6.371, -10.216], [-0.039, 4.947, -10.187], [-0.048, 2.54, -10.176], [-3.837, 8.914, -10.12], [0.084, 7.535, -9.592], [-1.956, 2.056, -8.867], [-5.783, 5.88, -8.915], [-1.972, 5.711, -8.867], [-1.929, 9.567, -8.898], [1.941, 5.626, -8.813], [-5.767, 3.871, -7.598], [1.986, 7.694, -7.533], [-1.869, 7.666, -7.468], [-1.994, 3.867, -7.397], [-5.767, 7.65, -7.375], [0.057, 7.684, -6.127], [-3.917, 3.856, -6.108], [-3.814, 7.683, -6.1], [-7.646, 3.859, -6.162], [-0.028, 3.846, -6.088], [0.0, 9.616, -4.76], [-3.846, 5.77, -4.76], [-3.846, 9.616, -4.76], [0.0, 1.923, -4.76], [0.0, 5.77, -4.76], [1.923, 5.77, -3.4], [-1.923, 1.923, -3.4], [-1.923, 5.77, -3.4], [-1.923, 9.616, -3.4], [-5.77, 5.77, -3.4], [1.923, 7.693, -2.04], [-1.923, 3.846, -2.04], [-1.923, 7.693, -2.04], [-5.77, 3.846, -2.04], [-5.77, 7.693, -2.04], [-3.846, 7.693, -0.68], [-7.693, 3.846, -0.68], [0.0, 3.846, -0.68], [0.0, 7.693, -0.68], [-3.846, 3.846, -0.68], [-3.846, 9.616, 0.68], [0.0, 1.923, 0.68], [0.0, 5.77, 0.68], [0.0, 9.616, 0.68], [-3.846, 5.77, 0.68], [-1.923, 5.77, 2.04], [-1.923, 9.616, 2.04], [-5.77, 5.77, 2.04], [1.923, 5.77, 2.04], [-1.923, 1.923, 2.04], [-1.923, 7.693, 3.4], [-5.77, 3.846, 3.4], [-5.77, 7.693, 3.4], [1.923, 7.693, 3.4], [-1.923, 3.846, 3.4], [0.0, 3.846, 4.76], [0.0, 7.693, 4.76], [-3.846, 3.846, 4.76], [-3.846, 7.693, 4.76], [-3.846, 11.539, 4.76], [-0.03, 5.776, 6.124], [0.024, 9.62, 6.111], [-3.867, 5.768, 6.114], [-3.822, 9.612, 6.114], [0.016, 1.916, 6.146], [1.928, 5.772, 7.43], [-1.876, 9.59, 7.463], [-1.978, 5.799, 7.478], [-1.923, 1.898, 7.501], [-5.748, 5.765, 7.534], [-1.943, 3.879, 8.815], [-1.938, 7.702, 8.87], [1.94, 3.904, 8.87], [1.916, 7.649, 8.864], [-5.744, 3.769, 8.859], [0.03, 1.938, 9.657], [-0.033, 4.668, 9.988], [-3.841, 8.42, 10.041], [-3.842, 10.781, 10.078], [-0.011, 7.033, 10.037], [-3.806, 3.626, 10.15], [-3.813, 5.742, 11.3], [-3.763, 1.95, 11.859], [-5.79, 7.533, 11.895], [-1.956, 7.697, 11.931], [1.973, 7.711, 12.026], [-1.815, 3.904, 12.04], [-5.735, 3.785, 12.072], [0.048, 5.854, 12.133], [-3.899, 9.513, 12.231], [0.058, 1.808, 12.345], [-3.874, 5.516, 14.035], [0.065, 3.618, 14.52], [-3.016, 2.555, 14.702], [-1.935, 9.364, 14.63], [-4.744, 8.589, 14.772], [-0.834, 6.448, 14.758], [-6.976, 4.544, 14.857], [1.84, 7.488, 14.908], [-3.872, 5.496, 17.762], [-0.03, 3.55, 17.588], [-1.963, 9.335, 17.629], [1.89, 7.439, 17.724], [-6.713, 4.544, 17.71], [-2.929, 2.66, 17.621], [-4.844, 8.35, 17.618], [-1.027, 6.438, 17.621]]}}], "notes_on_the_results": {"notes": ["at electron barriers under 0.11 eV the Fermi level is inside r²SCAN's own conduction band, whose electrons may hold the barrier up", "in 1 of its 2 cells the two crystals have mixed, so the interface isn't abrupt: the barrier there is that of the mixed layer found, and not of the contact's own crystal and face, and the interface energy includes the heat of that reaction, as far as this thin cell and short search let it go", "the search could add or remove atoms at the chemical potentials given, as if from a reservoir, and the interface energy includes what that gained; had the two crystals been their only source, with pure elements left over, the same cells would give 1.69 J/m², or less if those elements reacted in turn"]}, "run_times": ["structure search with the learned potential PET-MAD, 2 runs (124 to 154 atoms): 614 to 699 s each on 16 vCPUs (AMD EPYC).", "r²SCAN relaxation in our DFT code, 2 runs (124 to 154 atoms): 61 to 90 s each on 16 vCPUs (AMD EPYC).", "r²SCAN single point in our DFT code (154 atoms): 254 s on 16 vCPUs (AMD EPYC).", "r²SCAN single point in our DFT code (124 atoms): 114 s on 16 vCPUs (Intel Xeon)."]}